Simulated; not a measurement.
{"formula": "K3YF6", "space_group": "P2_1/c", "property": "the optical frequencies, with the atoms that move in each", "method": {"name": "lattice dynamics at Γ, starting from the crystal as relaxed in r²SCANh", "program": "our DFT code", "run_in": "r²SCANh", "as_run": ["Our DFT code calculated the vibrations at Γ by perturbation theory in r²SCANh, for the relaxed crystal. The force constants come from a coarser k-mesh than usual, and are corrected by the change that r²SCAN shows between the two."], "in_general": "The harmonic frequencies at the zone centre of the primitive cell are calculated in the ground state's own method and magnetic order, for a metal or an insulator. They leave out the longitudinal shift, anharmonicity and the rest of the zone, so they can't show that a crystal is stable. Against 15 or more crystals' measurements, r²SCAN's and HSE06's highest frequency was typically 2 or 3% off, more if soft. Our DFT code gives the force constants, or VASP the forces on displaced atoms, from which our own scripts take them. The scripts impose the crystal's symmetry and the acoustic sum rule, and find the modes."}, "notes": ["Our DFT code calculated the vibrations at Γ by perturbation theory in r²SCANh, for the relaxed crystal. The force constants come from a coarser k-mesh than usual, and are corrected by the change that r²SCAN shows between the two."], "structure": {"cell": {"a": 6.285, "b": 6.558, "c": 10.807, "beta": 124.18}, "sites": [["K", "2a", 0, 0, 0], ["K", "4e", 0.2225, 0.0552, 0.7427], ["Y", "2d", 0.5, 0, 0.5], ["F", "4e", 0.1708, 0.1788, 0.4494], ["F", "4e", 0.2507, 0.733, 0.4226], ["F", "4e", 0.3967, 0.064, 0.2755]], "relaxed_in": "r²SCANh", "starting_structure": "a calculated one from the Materials Project"}, "values": {"lowest_optical_vibration_at_Γ_in_cm⁻¹": 37, "highest_vibration_at_Γ_without_the_longitudinal_shift_in_cm⁻¹": 468}, "notes_on_the_results": {"notes": ["Optical vibrations at Γ in cm⁻¹, each with the element that has the largest share of its kinetic energy: 37 (53% F), 45 (59% F), 52 (62% F), 56 (78% F), 72 (82% F), 75 (36% Y), 79 (72% K), 83 (40% K), 93 (59% K), 99 (61% F), 101 (72% F), 103 (59% F), 106 (85% K), 108 (69% K), 112 (52% K), 113 (52% K), 119 (66% K), 130 (49% F), 133 (71% F), 133 (61% K), 140 (70% K), 146 (51% K), 147 (66% K), 149 (74% K), 156 (49% F), 157 (53% F), 160 (51% K), 164 (48% F), 165 (44% K), 176 (57% K), 177 (43% F), 182 (44% K), 193 (74% F), 194 (74% F), 197 (89% F), 206 (63% F), 212 (100% F), 220 (99% F), 221 (87% F), 221 (56% F), 225 (93% F), 229 (58% F), 233 (50% F), 243 (99% F), 247 (73% F), 367 (100% F), 375 (100% F), 378 (100% F), 378 (75% F), 382 (74% F), 386 (73% F), 401 (72% F), 402 (99% F), 406 (73% F), 417 (69% F), 465 (100% F), 468 (100% F). In a polar crystal these are the transverse frequencies.", "Each element's frequency in cm⁻¹, if one of its atoms moved in every primitive cell, all in step, with the other atoms held, as a root mean square over sites and directions: K 138, Y 237 and F 258. The root mean square of all the frequencies at Γ, with the three acoustic ones as zero, is 226 cm⁻¹."]}, "run_times": {"this_calculation": ["Our DFT code, r²SCANh DFPT Γ-point phonons with their ground state (20 atoms, 12 k-points): 26 min on 16 vCPUs (AMD EPYC).", "Our DFT code, r²SCAN DFPT Γ-point phonons with their ground state, 2 runs (20 atoms): 19 s (12 k-points) and 24 s (24 k-points) on 16 vCPUs (AMD EPYC).", "Together these used 7.1 vCPU-hours."]}}